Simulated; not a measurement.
{"formula": "MgCd4O5", "space_group": "I-4", "property": "second-order optical susceptibility", "method": {"name": "r²SCAN perturbation theory to third order, for the electrons at low frequency with the ions held", "program": "The DFT code, with our own scripts for the figures over directions", "known_error": "The error of these figures isn't known, since our tests against measurement counted no such run."}, "notes": ["The response has local fields but no excitons, and keeps r²SCAN's own gap, which is about 0.7 eV on its k-mesh, though a mesh can miss the band edges.", "The remaining notes are on the crystal's structure and ground state.", "Another structure of this formula, one from Alexandria in space group I4/m, lies 56 meV per atom below the crystal.", "The gap of an oxide of Zn, Cd, In or tetravalent Sn in r²SCAN is often half the real one."], "caution": "Some of these results are doubtful; see the notes after them.", "structure": {"cell": {"a": 7.83, "c": 4.981}, "sites": [["Mg", "2a", 0, 0, 0], ["Cd", "8g", 0.1029, 0.2948, 0.5019], ["O", "2c", 0, 0.5, 0.25], ["O", "8g", 0.0898, 0.8146, 0.7725]], "relaxed_in": "r²SCAN", "starting_structure": "a calculated one, made by putting other elements into a structure from the Materials Project or the Crystallography Open Database and relaxing it with the learned potential PET-OMat"}, "values": {"powder_d_pm_per_V": null, "largest_d_with_pump_and_harmonic_polarised_alike_pm_per_V": null}, "ground_state": {"method": "r²SCAN", "program": "dft", "energy_above_hull_meV_per_atom": 102, "magnetic_order": "none"}, "notes_on_the_results": {"notes": ["This run failed a check, so its figures are only in these notes, as calculated, and aren't given as values. In r²SCAN the least direct gap is only 0.68 eV, under our limit of 0.7 eV, below which a response of third order depends strongly on the gap, and may not be converged.", "d = χ⁽²⁾/2 in pm/V, with x, y and z along a, b and c: d₁₄ = −38.5, d₃₁ = −29.4, and symmetry gives the rest.", "Kurtz and Perry's root mean square over orientations, as for a powder, is 40.9 pm/V. With the pump and its harmonic polarised alike, d reaches 55.9 pm/V, at θ = 55° from z and φ = 26° from x.", "The electrons' refractive index at low frequency is 2.292 for light polarised across c and 2.278 along it. Miller's ratio, the powder's d over the cube of the mean susceptibility of 4.23, is 0.539 pm/V."]}, "run_times": {"this_property": ["r²SCAN DFPT Raman tensors and χ⁽²⁾ with their ground state (10 atoms, 5×5×5 k-mesh, 16×16×16 k-mesh for the density and further k-points of its own for the field's response): 31 min on 16 vCPUs (AMD EPYC)."]}}